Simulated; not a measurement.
{"material": "amorphous SiO₂/largely crystalline HfO₂ with an oxide layer of 75% La and 25% Ga", "family": "dipole layers between amorphous silica and largely crystalline hafnia", "design": {"dopant": "La", "codopant": "Ga", "share": 25}, "added_cations_1e14_per_cm2": {"Ga": 1.81, "La": 5.44}, "method": "Learned potentials made this structure. NEP89 quenched the two films, and PET-MAD relaxed them, and then, with every mass set to 25 u, melted the middle of the stack at 5000 K, held it at 3200 K for 4.5 ps, cooled it to 1400 K in 9 ps and then to 100 K, and relaxed it. r²SCAN at 500 eV (PAW, Γ point, dipole correction) then relaxed it for up to 12 steps, towards 0.12 eV/Å. Atoms tagged 0 stayed where the potentials put them, and those tagged 2 moved as one body. The undoped stacks' and crystalline oxides' values were calculated beforehand in the DFT code, with the same PAW files. A threshold shift is the vacuum step of a blank, which is the same stack with a layer of HfO₂, less this stack's.", "check_against_measurements": "This method missed its check: for six elements, differences between mean shifts were 0.32 V off, where 0.25 was allowed and predicting no change gives 0.44. That supports a large change's direction, and not its size. The other quantities are unchecked. No measured shift was compared for Ga.", "limits": "There is no silicon channel, gate metal or fixed charge, and the layer was put at the interface by hand. The potentials have no explicit long-range electrostatics. PET-MAD's energies favour large dipoles more than r²SCAN's do, so it probably exaggerates differences between layers. The slab's free faces can set its gap. The melt's height is fixed by an assumed volume for each oxide, which the added thickness mostly repeats.", "note": "This is one small glass. Its step scatters from glass to glass by 0.6 to 1.2 V, depending on the layer, so only the mean of many is a prediction. A state's shares are as the DFT code divides it among the atoms, and another division would give other shares.", "zero_of_the_shifts": "The blank only adds HfO₂ to HfO₂, which should shift nothing, yet its vacuum step lies 0.26 ± 0.05 V from that of the stack with no layer, for an unknown cause. So the zero of these shifts is unsure by about that much, and those from the blank were mostly more negative than the measured ones.", "threshold_shift_of_all_cells_V": {"mean": -0.557, "standard_error": 0.062, "cells": 128, "mean_from_the_stack_with_no_layer": -0.292}, "r2SCAN": {"vacuum_step_hafnia_less_silica_eV": -1.577, "slab_gap_eV": 4.252, "highest_filled_state_shares": {"Si": 0.01, "O": 0.95, "Hf": 0.01, "La": 0.03, "Ga": 0.01}, "lowest_empty_state_shares": {"Si": 0.0, "O": 0.39, "Hf": 0.6, "La": 0.01, "Ga": 0.0}, "threshold_shift_V": -0.049, "largest_force_left_eV_per_angstrom": 0.201, "dopants": {"Ga": {"effective_coordination_number": 4.0, "oxygen_bond_angstrom": 1.842, "share_of_its_oxygens_on_Si": 0.57, "share_of_its_oxygens_on_Hf": 0.29}, "La": {"effective_coordination_number": 5.38, "oxygen_bond_angstrom": 2.421, "share_of_its_oxygens_on_Si": 0.47, "share_of_its_oxygens_on_Hf": 0.6}}, "Si_O_Si_bridges": 41, "oxygens_on_one_Si": 15, "O_O_bonds": 0}, "structure_from_the_learned_potentials": {"cell_angstrom": [10.5, 10.5, 29.0], "elements": "Si Si O O Si O O Si O Si Si Si O O O O Si Si O O O O Si O O O O O Si O Si O O O O O Si O Si O Si O O O O O O O O O Si O Si Si Si Si O Si O O O O O Si Si O O O O O O Si O O O O O O Hf O O O O O Hf O O Hf O Hf O O Hf O O O Hf Hf O Hf Hf O O Hf O O O O Hf Hf O Hf Hf Hf O O O O Hf O O O O O O O Hf O Hf Hf O O Hf O O O O Hf Hf Hf O Hf O O La La O O Ga La O La O O O O O O La Ga O O La O", "tags": "10011110111001011101001010100101101010011100011111101000111000010011101011221221211222222111112112122221121222212121111222111111212221212121112211111111111111111111", "positions_angstrom": [[7.93, 5.409, 15.21], [10.06, 7.42, 6.188], [2.42, 7.739, 7.326], [3.51, 8.184, 9.724], [1.782, 6.181, 15.494], [0.689, 3.552, 9.306], [6.489, 5.589, 10.072], [6.4, 3.985, 6.734], [5.714, 10.361, 10.634], [2.534, 0.422, 11.81], [8.185, 2.274, 11.263], [7.18, 6.887, 5.882], [9.618, 8.591, 7.24], [4.013, 0.77, 12.385], [2.889, 2.609, 8.251], [0.502, 9.556, 9.698], [0.938, 0.832, 14.37], [7.59, 4.562, 9.508], [6.654, 5.325, 5.792], [0.955, 5.954, 14.102], [2.307, 5.9, 5.531], [6.117, 7.909, 5.151], [5.105, 5.207, 10.871], [0.992, 3.598, 6.725], [4.2, 4.314, 9.868], [8.722, 7.001, 5.322], [0.609, 4.975, 11.628], [6.251, 1.048, 8.298], [8.091, 9.01, 7.605], [5.682, 2.668, 14.596], [3.432, 8.661, 8.177], [2.214, 0.983, 10.338], [2.287, 9.313, 11.756], [0.709, 1.144, 8.172], [7.251, 3.182, 10.308], [4.889, 4.062, 7.304], [10.325, 4.113, 10.53], [2.571, 5.163, 8.005], [4.986, 8.916, 5.776], [2.282, 6.904, 12.032], [1.538, 0.111, 9.104], [10.191, 7.425, 12.259], [0.806, 8.001, 5.284], [0.138, 6.085, 6.949], [6.625, 2.439, 6.153], [3.272, 6.728, 15.112], [8.116, 0.817, 10.533], [2.398, 2.421, 18.063], [9.709, 2.783, 11.26], [9.094, 4.988, 9.903], [3.388, 7.911, 11.352], [2.778, 10.134, 8.169], [0.846, 6.333, 12.513], [1.266, 2.675, 8.06], [3.678, 4.028, 8.371], [6.469, 0.862, 6.674], [4.54, 6.615, 11.358], [5.227, 10.182, 12.182], [4.907, 4.298, 19.872], [7.447, 4.266, 7.934], [7.717, 10.283, 6.618], [4.834, 8.659, 7.382], [3.55, 8.438, 5.09], [6.886, 0.224, 9.596], [1.484, 5.181, 6.779], [7.299, 7.582, 7.368], [1.383, 1.035, 12.774], [7.701, 9.403, 9.111], [7.59, 2.211, 12.737], [5.354, 0.035, 5.749], [4.561, 8.701, 12.35], [2.321, 7.546, 5.712], [7.521, 9.583, 18.153], [5.295, 4.422, 12.28], [3.53, 4.322, 23.859], [5.976, 7.816, 23.907], [8.566, 6.874, 15.342], [6.296, 6.064, 22.095], [7.412, 0.816, 22.375], [10.179, 0.732, 19.832], [3.575, 6.061, 21.899], [10.141, 9.055, 18.108], [8.069, 4.281, 20.071], [8.829, 9.564, 21.898], [7.413, 4.315, 22.381], [8.783, 7.816, 23.856], [3.529, 0.817, 23.85], [2.164, 7.813, 22.377], [5.971, 0.812, 23.9], [8.916, 6.217, 19.806], [7.667, 0.769, 20.244], [1.866, 4.682, 16.263], [8.954, 9.524, 19.737], [7.613, 7.904, 20.269], [8.777, 0.818, 23.851], [2.445, 0.831, 20.222], [1.066, 7.658, 18.626], [10.077, 6.064, 23.484], [10.166, 7.814, 20.172], [2.164, 4.315, 22.381], [4.829, 9.562, 23.478], [6.294, 2.566, 22.093], [1.049, 9.565, 22.097], [6.288, 7.883, 18.633], [2.305, 4.167, 20.113], [5.975, 4.311, 23.91], [2.358, 0.693, 15.216], [8.823, 2.569, 21.899], [4.826, 6.062, 23.486], [2.161, 0.816, 22.379], [3.574, 2.572, 21.9], [3.904, 6.081, 19.785], [7.416, 7.814, 22.38], [3.825, 2.586, 19.696], [1.045, 6.063, 22.09], [2.402, 7.873, 20.229], [8.601, 4.159, 16.058], [4.948, 0.816, 19.711], [1.376, 4.36, 18.253], [8.781, 4.322, 23.856], [3.577, 9.562, 21.894], [1.044, 2.564, 22.089], [5.536, 8.366, 15.355], [8.025, 0.835, 15.599], [7.734, 2.137, 18.013], [5.123, 6.338, 18.154], [8.845, 2.365, 19.737], [0.118, 2.176, 14.772], [10.076, 9.563, 23.486], [1.117, 0.788, 18.451], [0.726, 7.812, 23.906], [0.72, 0.816, 23.908], [4.826, 2.564, 23.485], [7.768, 6.486, 18.216], [0.724, 4.312, 23.907], [2.26, 9.563, 18.25], [3.533, 7.815, 23.849], [3.704, 9.572, 19.798], [10.075, 2.565, 23.483], [9.293, 2.228, 16.286], [10.475, 0.708, 16.875], [6.121, 0.719, 18.033], [6.3, 9.563, 22.087], [8.823, 6.066, 21.898], [5.351, 6.723, 13.968], [3.671, 2.529, 15.84], [6.353, 5.4, 15.744], [0.058, 9.962, 14.254], [6.572, 3.619, 13.289], [10.159, 9.515, 11.72], [2.495, 6.116, 18.376], [9.253, 8.951, 15.956], [4.979, 2.575, 17.857], [10.49, 5.764, 18.66], [1.112, 7.377, 16.441], [4.924, 9.371, 18.098], [7.676, 5.042, 13.632], [6.364, 10.33, 13.287], [6.517, 4.448, 17.873], [6.434, 0.95, 14.716], [10.285, 2.952, 18.308], [4.944, 7.876, 20.165], [3.627, 9.043, 16.04], [5.224, 0.608, 16.167]]}, "structure_after_r2SCAN": {"cell_angstrom": [10.5, 10.5, 29.0], "elements": "Si Si O O Si O O Si O Si Si Si O O O O Si Si O O O O Si O O O O O Si O Si O O O O O Si O Si O Si O O O O O O O O O Si O Si Si Si Si O Si O O O O O Si Si O O O O O O Si O O O O O O Hf O O O O O Hf O O Hf O Hf O O Hf O O O Hf Hf O Hf Hf O O Hf O O O O Hf Hf O Hf Hf Hf O O O O Hf O O O O O O O Hf O Hf Hf O O Hf O O O O Hf Hf Hf O Hf O O La La O O Ga La O La O O O O O O La Ga O O La O", "tags": "10011110111001011101001010100101101010011100011111101000111000010011101011221221211222222111112112122221121222212121111222111111212221212121112211111111111111111111", "positions_angstrom": [[7.977, 5.391, 14.935], [10.06, 7.42, 6.188], [2.42, 7.739, 7.326], [3.498, 8.203, 9.72], [1.792, 6.106, 15.302], [0.633, 3.511, 9.293], [6.445, 5.616, 10.06], [6.4, 3.985, 6.734], [5.654, 10.263, 10.592], [2.482, 0.417, 11.767], [8.069, 2.269, 11.267], [7.18, 6.887, 5.882], [9.618, 8.591, 7.24], [3.979, 0.755, 12.342], [2.889, 2.609, 8.251], [0.504, 9.525, 9.631], [0.793, 0.814, 14.211], [7.536, 4.567, 9.512], [6.654, 5.325, 5.792], [0.909, 5.887, 13.96], [2.307, 5.9, 5.531], [6.117, 7.909, 5.151], [5.064, 5.241, 10.868], [0.992, 3.598, 6.725], [4.183, 4.316, 9.875], [8.722, 7.001, 5.322], [0.607, 4.883, 11.562], [6.251, 1.048, 8.298], [8.091, 9.01, 7.605], [5.563, 2.691, 14.547], [3.432, 8.661, 8.177], [2.222, 0.969, 10.291], [2.226, 9.312, 11.75], [0.709, 1.144, 8.172], [7.156, 3.194, 10.308], [4.889, 4.062, 7.304], [10.253, 4.055, 10.508], [2.571, 5.163, 8.005], [4.986, 8.916, 5.776], [2.162, 6.897, 11.878], [1.532, 0.101, 9.077], [10.06, 7.298, 12.126], [0.806, 8.001, 5.284], [0.138, 6.085, 6.949], [6.625, 2.439, 6.153], [3.266, 6.697, 14.888], [8.025, 0.811, 10.54], [2.13, 2.257, 17.758], [9.596, 2.76, 11.258], [9.043, 4.968, 9.902], [3.309, 7.904, 11.328], [2.778, 10.134, 8.169], [0.768, 6.271, 12.388], [1.266, 2.675, 8.06], [3.678, 4.028, 8.371], [6.469, 0.862, 6.674], [4.484, 6.642, 11.353], [5.154, 10.13, 12.134], [4.638, 4.128, 19.6], [7.447, 4.266, 7.934], [7.717, 10.283, 6.618], [4.834, 8.659, 7.382], [3.55, 8.438, 5.09], [6.838, 0.193, 9.587], [1.484, 5.181, 6.779], [7.299, 7.582, 7.368], [1.341, 1.095, 12.677], [7.697, 9.396, 9.111], [7.408, 2.168, 12.712], [5.354, 0.035, 5.749], [4.45, 8.684, 12.39], [2.321, 7.546, 5.712], [7.38, 9.487, 17.779], [5.249, 4.524, 12.314], [3.228, 4.168, 23.529], [5.673, 7.663, 23.577], [8.392, 6.937, 15.018], [5.993, 5.911, 21.765], [7.11, 0.663, 22.045], [9.88, 0.601, 19.54], [3.272, 5.908, 21.569], [10.057, 9.048, 17.886], [7.776, 4.153, 19.737], [8.527, 9.41, 21.568], [7.11, 4.162, 22.051], [8.481, 7.663, 23.526], [3.227, 0.664, 23.52], [1.862, 7.66, 22.047], [5.668, 0.658, 23.57], [8.618, 6.088, 19.456], [7.339, 0.641, 19.872], [1.86, 4.597, 16.038], [8.671, 9.364, 19.424], [7.328, 7.748, 19.879], [8.475, 0.665, 23.521], [2.143, 0.659, 19.912], [0.856, 7.487, 18.369], [9.775, 5.91, 23.154], [9.883, 7.662, 19.838], [1.862, 4.162, 22.051], [4.526, 9.409, 23.148], [5.992, 2.413, 21.763], [0.747, 9.411, 21.767], [6.027, 7.719, 17.937], [1.984, 3.956, 19.832], [5.672, 4.158, 23.58], [2.176, 0.518, 15.074], [8.52, 2.416, 21.569], [4.524, 5.909, 23.156], [1.858, 0.663, 22.049], [3.271, 2.419, 21.57], [3.741, 5.945, 19.485], [7.113, 7.66, 22.05], [3.533, 2.434, 19.409], [0.742, 5.91, 21.76], [2.139, 7.766, 19.945], [8.649, 4.202, 15.835], [4.677, 0.716, 19.538], [1.145, 4.209, 17.982], [8.479, 4.168, 23.526], [3.274, 9.408, 21.564], [0.741, 2.411, 21.759], [5.607, 8.015, 15.881], [7.955, 0.848, 15.305], [7.516, 2.054, 17.687], [4.886, 6.07, 17.79], [8.592, 2.237, 19.422], [0.107, 2.221, 14.634], [9.774, 9.41, 23.156], [0.862, 0.527, 18.191], [0.423, 7.659, 23.576], [0.418, 0.663, 23.578], [4.524, 2.411, 23.155], [7.564, 6.338, 17.802], [0.422, 4.159, 23.577], [2.126, 9.397, 17.919], [3.231, 7.662, 23.519], [3.506, 9.43, 19.507], [9.772, 2.412, 23.153], [9.182, 2.236, 16.061], [10.281, 0.632, 16.576], [5.906, 0.632, 17.876], [5.998, 9.41, 21.757], [8.521, 5.913, 21.568], [5.443, 6.787, 13.915], [3.426, 2.439, 15.605], [6.356, 5.244, 15.366], [-0.16, 10.009, 14.0], [6.508, 3.667, 13.294], [10.038, 9.389, 11.588], [2.266, 5.946, 18.187], [8.991, 9.068, 15.744], [4.739, 2.402, 17.614], [10.259, 5.635, 18.36], [1.116, 7.295, 16.232], [4.725, 9.398, 17.858], [7.81, 4.962, 13.365], [6.289, 10.185, 13.254], [6.303, 4.269, 17.534], [6.315, 0.984, 14.551], [10.021, 2.87, 18.046], [4.713, 7.733, 19.677], [3.461, 9.008, 15.852], [5.087, 0.47, 15.898]]}, "run_times": ["melt and quench of 2 cells with the learned potential PET-MAD, 64 runs (164 atoms): 2,234 to 7,259 s each on 4 vCPUs (AMD EPYC, Intel Xeon).", "r²SCAN relaxation, 128 runs (164 atoms): 120 to 1,363 s each on 16 vCPUs (AMD EPYC, Intel Xeon).", "HSE06 single point, 4 runs (164 atoms): 431 to 812 s each on 16 vCPUs (AMD EPYC, Intel Xeon)."]}